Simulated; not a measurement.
{"formula": "Sr2Rh3Sb2", "space_group": "C2/m", "property": "electric field gradients and quadrupole couplings", "method": {"name": "r²SCAN", "program": "dft", "known_error": "In our tests on 74 crystals, 83 quadrupole couplings of various elements lay typically 10% from the measured ones, and within 25% four times in five, though small ones can be far off."}, "notes": ["The gradients are for atoms at rest. Vzz is the tensor's principal value of largest size. A coupling is the size of eQVzz/h, for the isotope's tabulated quadrupole moment Q (Stone, IAEA, INDC(NDS)-0833, 2021). A site's number counts its element's sites in the structure's order.", "Spin–orbit coupling is left out, which can move the gradients at and beside Sb. In our tests it moved some heavy elements' by next to nothing, and Bi's in Bi₂Se₃ by over half."], "caution": "Some of these results are doubtful; see the notes after them.", "structure": {"cell": {"a": 11.865, "b": 4.162, "c": 7.324, "beta": 114.33}, "sites": [["Sr", "4i", 0.3722, 0, 0.2539], ["Rh", "2a", 0, 0, 0], ["Rh", "4i", 0.1575, 0, 0.4334], ["Sb", "4i", 0.3599, 0, 0.7815]], "relaxed_in": "r²SCAN", "starting_structure": "a calculated one from the Alexandria database"}, "values": {"sites": {"Sr": {"Vzz_1e21_V_per_m2": -6.56, "asymmetry": 0.87, "isotope": "87Sr", "quadrupole_coupling_size_MHz": 48.3, "highest_NQR_line_MHz": 7.55}, "Rh1": {"Vzz_1e21_V_per_m2": -7.09, "asymmetry": 0.02}, "Rh2": {"Vzz_1e21_V_per_m2": 5.9, "asymmetry": 0.74}, "Sb": {"Vzz_1e21_V_per_m2": 3.78, "asymmetry": 0.64, "Vzz_axis": "towards a neighbouring Rh", "isotope": "121Sb", "quadrupole_coupling_size_MHz": 49.6, "highest_NQR_line_MHz": 13.9}}}, "ground_state": {"method": "r²SCAN", "program": "dft", "energy_above_hull_meV_per_atom": 118, "magnetic_order": "none"}, "notes_on_the_results": {"notes": ["By Löwdin's projections, Sb's p orbital along the axis of Vzz holds 1.11 electrons, and the two across it 1.17 each on average. These counts move charge from anions to cations, so they compare only between sites with like neighbours, and to about 0.03 electron. In our tests an imbalance of under 0.2 electron followed the gradient poorly.", "At Sr, Rh1 and Rh2, a coarser mesh of k-points may change the gradient by up to a quarter, or by 0.04 × 10²¹ V/m² where it is small.", "Where the asymmetry is near 1, Vzz's sign and axis say little."]}, "run_times": {"this_property": ["r²SCAN single point with electric field gradients, 2 runs (7 atoms): 21 s (1,323 k-points) and 30 s (2,400 k-points) on 16 vCPUs.", "r²SCAN single point (7 atoms, 576 k-points): 15 s on 16 vCPUs (Intel Xeon).", "Together these used 18 vCPU-minutes."]}}